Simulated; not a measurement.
{"formula": "Nd2Cu2O5", "space_group": "Pbam", "property": "altermagnetism and spin splitting", "method": {"name": "r²SCAN+U (U = 3 eV on Cu)", "program": "our DFT code", "known_error": "Its classing of a given order agreed with a second analysis for all 137 antiferromagnets in our tests, so it is as sure as the calculated order and structure."}, "notes": ["The class leaves out the moments of the 4f electrons that are held in the core, and so holds only while those have no order of their own.", "The remaining notes are on the crystal's structure and ground state.", "Nd is calculated as trivalent, with its 4f electrons held in the core, so their moment and levels are left out. Its PAW file is pslibrary's, regenerated with an added f projector that was set by agreement with VASP.", "In our tests on ten oxides and oxychlorides of divalent Cu, the gap in r²SCAN with a U missed measured ones by 0.4 eV on average, and was from 1.0 too narrow to 0.4 too wide.", "r²SCAN+U can choose the wrong magnetic order, or give one to a crystal that really has none."], "values": {"is_altermagnet_without_4f_moments": false, "largest_spin_moment_within_a_sphere_without_4f_moments_μB": 0.6, "best_other_order_less_best_altermagnet_meV_per_magnetic_atom": -118}, "structure": {"cell": {"a": 5.728, "b": 10.016, "c": 3.77}, "sites": [["Nd", "4g", 0.1451, 0.1505, 0], ["Cu", "4h", 0.1894, 0.4065, 0.5], ["O", "2b", 0, 0, 0.5], ["O", "4g", 0.2249, 0.4007, 0], ["O", "4h", 0.0892, 0.7033, 0.5]], "relaxed_in": "r²SCAN+U (U = 3 eV on Cu)", "starting_structure": "a measured one from the Crystallography Open Database"}, "ground_state": {"method": "r²SCAN+U", "program": "our DFT code", "energy_above_hull_meV_per_atom": 32, "magnetic_order_without_4f_moments": "antiferromagnetic"}, "notes_on_the_results": {"notes": ["In the calculated order, spins are opposed in all of the Cu–Cu pairs at 2.87 Å and in all at 3.77 Å. The real crystal's pattern can be another.", "It isn't an altermagnet, since a translation takes one spin's atoms to the other's, which makes the two spins' bands the same at every k-point. Of the orders that were searched, the best altermagnet lies 118 meV per Cu higher. That compares the best order of each sort on the structure and k-points of the search's rougher runs, and so leaves out what each gains by relaxing."]}}